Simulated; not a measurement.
{"formula": "HfZr3O8", "space_group": "P1", "property": "point defect", "of": {"defect": "interstitial Zr"}, "method": {"name": "DD-RSH-CAM supercell at one k-point, with the atoms relaxed from where r²SCAN left them after a search in PBEsol, and corrected for its size, with r²SCAN's changes of energy in a larger supercell of 192 atoms", "program": "VASP 6.6.1, with our DFT code for the band gap and the permittivities, and pydefect 0.10.1 for the correction", "known_error": "This sort of defect wasn't checked systematically, but donors' levels deeper than 0.1 eV were 0.4 eV from measured ones on average, and anion vacancies' 0.2 eV; those tests had no larger supercell and no relaxation in the hybrid."}, "notes": ["Charges from +4 to 0 were calculated, in a supercell of 96 atoms whose images lie 10.6 Å apart. There, at one mean-value k-point, away from Γ, VASP relaxed 83 defect structures with PBEsol, and then, with r²SCAN, the best at each charge that the defect held. A relaxation stops, often at its first step in the second functional, once it is predicted to gain under 4 meV more in the first or 8 meV in the second, and that gain is counted. One that runs out of steps may have up to 50 meV left. The size correction (after Kumagai and Oba) uses a static permittivity of 21 to 27 by axis.", "VASP then relaxed the perfect cell and five of the defect's structures in DD-RSH-CAM, on the same lattice. The perfect cell's atoms moved by up to 0.05 Å, which gained 0.18 eV, and the defect's structures were given the same moves beforehand. The valence-band top is the perfect cell's highest level, moved by r²SCAN's step from its k-point to the true top. The gap of 6.55 eV is DD-RSH-CAM's by our DFT code on r²SCAN's structure, plus the 0.06 eV by which relaxing widened it at the cell's k-point. These values leave out spin–orbit coupling, which hardly changes the ground state's gap. DD-RSH-CAM's share of exact exchange falls from 100% at short range to 20% at long range, which is the inverse of the crystal's electronic permittivity, and is half way between at 0.3 Å. Where a band edge is made of d levels whose shell isn't full, DD-RSH-CAM's gap can be far too wide: by 1 to 3 eV in the monoxides from MnO to NiO (Liu et al., 2020, J. Phys.: Condens. Matter 32, 015502). In our tests it is 0.7 eV too wide in TiO₂, whose shell is empty, and in LiCoO₂, whose cobalt has no moment, it is 6.5 eV where HSE06 gives 4.2.", "Each charge's spin was chosen in PBEsol, at a k-point that splits degenerate levels, so a higher one may be the true one. Only its likeliest places were calculated, so a lower one may have been missed. Only the nearest neighbours are listed, so longer bonds may be left out.", "The remaining notes are on the crystal's structure and ground state.", "The gap in r²SCAN is typically 20 to 30% too narrow, by our tests."], "caution": "Some of these results are doubtful; see the notes after them.", "structure": {"cell": {"a": 5.062, "b": 5.088, "c": 5.276, "alpha": 89.92, "beta": 89.98, "gamma": 89.85}, "sites": [["Hf", "1a", 0, 0, 0], ["Zr", "1a", 0.0015, 0.4996, 0.5627], ["Zr", "1a", 0.534, 0.9992, 0.501], ["Zr", "1a", 0.5339, 0.4999, 0.0624], ["O", "1a", 0.1996, 0.8585, 0.6688], ["O", "1a", 0.2, 0.3551, 0.8999], ["O", "1a", 0.3337, 0.8597, 0.1672], ["O", "1a", 0.3392, 0.361, 0.4006], ["O", "1a", 0.732, 0.7508, 0.8025], ["O", "1a", 0.7329, 0.2495, 0.7626], ["O", "1a", 0.8059, 0.7519, 0.3005], ["O", "1a", 0.807, 0.2502, 0.261]], "relaxed_in": "r²SCAN", "starting_structure": "an ordered model of a disordered alloy, made by putting other elements into a structure from the Materials Project or the Crystallography Open Database and relaxing it with the learned potential PET-OMat"}, "values": {"host_band_gap_eV": 6.55, "stable_charges": [4, 2, 1, 0], "further_charges_may_be_stable": true, "transition_levels": [{"charges": "+4/+2", "above_valence_band_eV": 4.27, "below_conduction_band_eV": 2.28}, {"charges": "+2/+1", "above_valence_band_eV": 4.53, "below_conduction_band_eV": 2.02}, {"charges": "+1/0", "above_valence_band_eV": 4.8, "below_conduction_band_eV": 1.74}]}, "ground_state": {"method": "r²SCAN", "program": "our DFT code", "energy_above_hull_meV_per_atom": 18, "magnetic_order": "none"}, "notes_on_the_results": {"notes": ["With r²SCAN, VASP also relaxed the states that are stable or nearly so in a larger supercell, of 192 atoms whose images lie 14.3 Å apart, and corrected them likewise. That changed their energies by +0.61 eV at +4, +0.12 eV at +3, +0.07 eV at +2, −0.01 eV at +1 and 0.00 eV at 0. DD-RSH-CAM wasn't run in that cell, and its energies at those charges are given the same changes. A still larger cell might move a level by up to as much again, either way.", "As the Fermi level rises through the gap, the defect's charge goes from +4 to +2, then +1, then 0. (+4/+2) lies 4.27 eV above the valence-band top and 2.28 eV below the conduction-band bottom. It takes more than one electron at once (negative U), and there the charge +3 lies 0.18 eV higher. (+2/+1) lies 4.53 eV above the valence-band top and 2.02 eV below the conduction-band bottom. (+1/0) lies 4.80 eV above the valence-band top and 1.74 eV below the conduction-band bottom. No negative state was found to be stable in the gap.", "Counting from the valence-band top, the study from r²SCAN's energies, in HSE06's gap of 5.5 eV, has (+4/+2) at 3.37 eV; (+2/+1) at 3.63 eV; (+1/0) at 3.97 eV. That puts (+4/+2) 2.17 eV, (+2/+1) 1.91 eV and (+1/0) 1.57 eV below HSE06's conduction-band bottom.", "At a charge of +4, it has 6 O at 1.99 to 2.09 Å, and one Hf atom has moved 1.0 Å away from it. At a charge of +2, it has 8 O at 2.12 to 2.35 Å, and one O atom has moved 0.7 Å away from it. At a charge of +1, with one unpaired electron and 48% of the atoms' spin on one Zr, it has 8 O at 2.14 to 2.54 Å. At a charge of 0, it has 8 O at 2.18 to 2.54 Å, and one O atom has moved 0.8 Å away from it.", "The defect's own relaxation in DD-RSH-CAM gained 0.19 eV at +4, 0.13 eV at +3, 0.12 eV at +2, 0.08 eV at +1 and 0.07 eV at 0.", "The following capture's numbers are only for information, and aren't settled, since one of its two states isn't counted as stable. At a charge of +2 the defect can capture a hole from the valence-band top, which frees 4.09 eV. The atoms then move, by 2.2 amu^½ Å in mass-weighted distance, and give 0.83 eV to phonons, so the emission peaks at 3.26 eV. Of that relaxation, 0.35 eV is the correction for the cell's size, mostly for the ions' polarisation beyond it. The motion and its forces are only those within the cell. By the forces that set off that motion, the phonons' mean energy is 66 meV, and so the Huang–Rhys factor is 12. That makes the band 0.55 eV wide at half its height in the cold, and 0.60 eV at 300 K. The two states' parabolas cross 3.2 eV up, which is the classical barrier to capture without light. Any error in DD-RSH-CAM's gap passes into these energies. This capture is at the level (+3/+2), 4.09 eV above the valence-band top and 2.46 eV below the conduction-band bottom. That isn't among the levels above, since the state at a charge of +3 misses being stable by 0.18 eV where it comes nearest. In that state, with one unpaired electron and 53% of the atoms' spin on one Zr, it has 8 O at 2.06 to 2.36 Å.", "Where Zr has a partly filled d or f shell, its levels are less sure, since its starting structures and spins are r²SCAN's, and a hybrid too can misplace such a shell. No run was made at a negative charge, since the search stops where PBEsol shows no level of the defect's own for more electrons, so such a state isn't ruled out."]}, "run_times": {"this_property": ["Our DFT code, r²SCAN DFPT permittivity and Born charges with their ground state (12 atoms, 72 k-points, further k-points of its own for the field's response): 3 s on one H100 GPU.", "Our DFT code, RPA@r²SCAN dielectric matrix at one q-point with its ground state (12 atoms, 4 k-points, 1,220 empty bands, 150 eV screening cutoff): 15 s on 16 vCPUs (AMD EPYC).", "Our DFT code, DD-RSH-CAM single point (12 atoms, 36 k-points): 28 s on 16 vCPUs (AMD EPYC 9R45).", "Our DFT code, DD-RSH-CAM's screened stand-in single point with band energies (12 atoms, 36 k-points, bands at 8 k-points): 79 s on 16 vCPUs (AMD EPYC).", "Our DFT code, r²SCAN single point (12 atoms, 72 k-points): 7 s on 4 vCPUs (AMD EPYC 9R45).", "Our DFT code, HSE06 single point with band energies (12 atoms, 36 k-points, bands at 8 k-points): 76 s on 16 vCPUs (AMD EPYC).", "Our DFT code, r²SCAN single point with band energies (12 atoms, 128 k-points, bands at 4 k-points): 14 s on 4 vCPUs (Intel Xeon 6975P-C).", "Our DFT code, r²SCAN DFPT Γ-point phonons, permittivity and Born charges with their ground state (12 atoms, 72 k-points, further k-points of its own for the field's response): 3.4 min on 4 vCPUs (Intel Xeon Platinum 8259CL).", "pydefect, finite-size charge corrections, 73 runs: 2 to 5 s each on 4 vCPUs, summing to 3.0 min.", "Its runs, timed or not, include those on the perfect crystal, and the semilocal search for the defect's structures."]}}